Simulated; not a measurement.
{"formula": "Y2Br2F", "space_group": "C2/m", "property": "band gap", "method": {"name": "HSE06, without phonons or spin–orbit coupling, but for the values that name the coupling", "program": "dft", "known_error": "In our tests on 150 semiconductors to which it gave 1 to 4 eV, HSE06 missed the measured gap by 0.3 eV on average, and was up to about 1 eV too narrow in ionic ones."}, "notes": ["HSE06's band edges were sought on its k-mesh, at points where the ground state's bands lie at or near their edges, and where its own levels pointed to a narrower gap. So a place that symmetry doesn't fix is usually taken from those bands, and is only rough.", "Coordinates of k are in the reciprocal axes of the conventional cell."], "structure": {"cell": {"a": 14.974, "b": 3.794, "c": 11.469, "beta": 127}, "sites": [["Y", "4i", 0.0916, 0, 0.4647], ["Y", "4i", 0.3553, 0, 0.2219], ["Br", "4i", 0.1241, 0, 0.9615], ["Br", "4i", 0.2277, 0, 0.3395], ["F", "4i", 0.4612, 0, 0.6765]], "relaxed_in": "r²SCAN+rVV10", "starting_structure": "a calculated one from the Open Quantum Materials Database"}, "values": {"band_gap_eV": 1.05, "gap_type": "indirect", "valence_top_at": "near k = (0, 0.21, 0.5)", "conduction_bottom_at": "zone-boundary point k = (1, 0, 0)", "least_direct_gap_eV": 1.2, "least_direct_gap_at": "zone-boundary point k = (1, 0, 0)", "band_gap_with_spin_orbit_eV": 1.05}, "ground_state": {"method": "r²SCAN+rVV10", "program": "dft", "energy_above_hull_meV_per_atom": 35, "band_gap_eV": 0.72, "magnetic_order": "none"}, "notes_on_the_results": {"notes": ["Spin–orbit coupling doesn't change the gap in r²SCAN on this structure, and so is taken not to change HSE06's."]}, "run_times": {"this_property": ["HSE06 single point with band energies (10 atoms, 81 k-points, bands at 8 k-points): 30 s on 16 vCPUs (Intel Xeon).", "r²SCAN single point, 2 runs (10 atoms): 6 s (40 k-points) and 18 s (144 k-points) on 4 vCPUs.", "r²SCAN single point with band energies, 2 runs (10 atoms, 108 k-points): 9 s (bands at 53 k-points) and 12 s (bands at 158 k-points) on 16 vCPUs (Intel Xeon).", "r²SCAN single point with band energies (10 atoms, 108 k-points, bands at 15 k-points): 10 s on 4 vCPUs (Intel Xeon).", "r²SCAN+SOC single point with band energies (10 atoms, 81 k-points, with a search for the band edges over many further k-points): 18 s on 16 vCPUs (Intel Xeon).", "Together these used 21 vCPU-minutes.", "Of these, the runs added for a study of the band edges with spin–orbit coupling (methods run: r²SCAN, r²SCAN+SOC) used 13 vCPU-minutes.", "A calculation may also rest on runs that weren't added for it."]}}